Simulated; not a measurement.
{"step": "C2H4* → 2 CH2*", "face": "NiAl(100)", "about": "Part of a network of reactions for the thermal atomic layer deposition of NiAl on itself. The slab was cut from the crystal at rev-vdW-DF2's lattice (a = 2.881 Å), and is 8.6 Å thick, with its lowest 57% of atoms held and Al outermost. In rev-vdW-DF2 its surface energy is 26% above that of the lowest face that was tried, (110), at chemical potentials midway between those of the film's equilibria with its two neighbouring solids. In rev-vdW-DF2's tests of this slab with Cl, CO and an adatom, a finer k-mesh than the energies' moved an energy of adsorption by up to 0.02 eV (1.4%), a wider cell (where the site was the same) by 0.007 eV (0.4%), and more held layers by 0.03 eV (1.9%), where the percentages are of those energies' mean size.", "method": "Plane-wave PAW DFT in our DFT code. rev-vdW-DF2 made the structures and vibrations, from starts that learned potentials proposed, and r²SCAN+rVV10, optB88-vdW and RPBE are single points on those structures. optB88-vdW is close kin to rev-vdW-DF2, so their agreement shows little, and RPBE has no dispersion, so it binds large fragments too weakly. A star marks what is adsorbed. Each fragment is alone in its cell on a clean face, where a film that grows is crowded and rough. Energies are electronic, with no zero-point energy unless they say so. The slab is Al48Ni36, with its lowest 48 atoms held, in a cell of 1.00 nm² by 25 Å, with a dipole correction. Its k-mesh is 2×2 shifted for structures and 3×3 shifted for energies, which are extrapolated from a Gaussian smearing of 0.2 eV. Each energy had a search for lower electronic states. rev-vdW-DF2's also tested for a magnet, and the other methods have spin only where it found one. Wavenumbers are with the slab held still, so by the reduced mass the stretch of a bond to one of its atoms is too low, by up to about half where that atom is much the lighter. Reactants and products are each at their lowest found, and apart, from runs that aren't among those timed here. Free molecules and solids were relaxed in rev-vdW-DF2 too, in cells and meshes of their own, and each method has one cutoff for them and the slab. Atoms count as bonded within 1.22 times the sum of their covalent radii plus 0.1 Å, and hollows of different stacking aren't told apart.", "search": "The learned potential PET-MAD began 18 scans and 40 guesses with the bonds half made, and refined the lowest, which it also tried at 24 other places. Another learned potential climbed from 32 copies of the lowest tops. DFT tried 1 of the lowest paths, and a lower one may exist. Moves between sites and conformers are taken to be faster than the step. One calculator jumped between all these structures, which is the likely cause of any warning on its trajectory's energy.", "known_errors": ["Against 15 barriers of small molecules on Ru, Rh, Ir and NiAl, derived from measurements (three are those of functionals that match molecular beams, one of them RPBE), the mean absolute error was 0.41 eV (46% of the mean size) in rev-vdW-DF2, 0.50 (55%) in r²SCAN+rVV10, 0.35 (39%) in optB88-vdW and 0.16 (18%) in RPBE. On average rev-vdW-DF2 put the 7 from the gas 0.56 eV (77%) too low, the 5 splittings on the surface 0.29 eV (31%) too low and the 3 recombinations 0.28 eV (22%) too high. In rev-vdW-DF2, 29 differences between them of over 0.2 eV (0.87 on average) were 58% off, and 86% had the right sign. So rev-vdW-DF2 missed our pass mark (0.2 eV and 25%, with differences under 50% off and 85% right in sign). RPBE met it. Trends between faces are barely tested. No measured case had a halogen, a precursor or a large ligand, or was on Mo or a silicide.", "A random 162 steps were searched again on PET-MAD alone, about three times as hard and from another seed. In rev-vdW-DF2 its top was over 0.1 eV lower (about 14% of a typical barrier) in 24, and that much higher in 11. Only 10 of the lower ones were converged saddles that lead to the products, and those were at most 0.5 eV lower.", "As a test of the program alone, VASP made r²SCAN+rVV10 single points on the same structures for 1099 steps of smaller fragments without spin. Its barriers differed from our DFT code's by a mean 0.004 eV (0.6% of their mean size), and by at most 0.03."], "outcome": "The top is a saddle that was converged on DFT's forces, with a negative curvature along its mode. DFT relaxations from its two sides gave the structures before and after it. Those could stop at 0.05 eV/Å, so either may be a shelf and no true minimum.", "top_above_the_reactants_eV": {"rev-vdW-DF2": 1.61, "r²SCAN+rVV10": 1.65, "optB88-vdW": 1.59, "RPBE": 1.7, "range": "0.11 eV, 7% of their mean size (0.06 eV without RPBE)"}, "top_above_the_free_molecule_eV": {"rev-vdW-DF2": -0.19, "r²SCAN+rVV10": -0.27, "optB88-vdW": -0.26, "RPBE": 0.45, "range": "0.72 eV, 246% of their mean size (0.08 eV without RPBE)", "signs": "differ, but only by RPBE's"}, "reaction_energy_eV": {"rev-vdW-DF2": -0.4, "r²SCAN+rVV10": -0.43, "optB88-vdW": -0.49, "RPBE": -0.38, "range": "0.11 eV, 26% of their mean size (0.09 eV without RPBE)", "signs": "agree"}, "rates": {"about": "By transition-state theory, at kT/h over the highest in free energy of the top and the two sides, with no tunnelling, diffusion or count of equivalent paths. Where two fragments meet, a constant is per site, and is to be multiplied by both coverages. The adsorbate's atoms vibrate harmonically on a rigid slab, with imaginary modes and those under 50 cm⁻¹ raised to that, which understates the entropy of what is loosely bound.", "°C": [200, 300, 400], "forward": {"rev-vdW-DF2_zero_point_change_to_the_top_eV": -0.11, "rev-vdW-DF2_prefactor_over_the_top_at_300_°C_per_s": "6.1e+12", "log10_rate_constant_per_s": {"rev-vdW-DF2": [-3.3, -0.4, 1.6], "r²SCAN+rVV10": [-3.7, -0.7, 1.4], "optB88-vdW": [-3.1, -0.2, 1.8], "RPBE": [-4.2, -1.1, 1.0], "range": [1.1, 0.9, 0.8], "range_without_RPBE": [0.6, 0.5, 0.4]}}, "backward": {"rev-vdW-DF2_zero_point_change_to_the_top_eV": -0.03, "rev-vdW-DF2_prefactor_over_the_top_at_300_°C_per_s": "1.6e+13", "log10_rate_constant_per_s": {"rev-vdW-DF2": [-8.0, -4.2, -1.6], "r²SCAN+rVV10": [-8.6, -4.8, -2.1], "optB88-vdW": [-8.6, -4.8, -2.1], "RPBE": [-8.5, -4.7, -2.0], "range": [0.6, 0.6, 0.5], "range_without_RPBE": [0.6, 0.6, 0.5]}}, "from_the_gas": {"about": "Of an ideal gas that is trapped at every collision, and then either leaves or takes this step, on 15 sites a nm².", "collisions_per_site_and_s_at_10_Pa": [15000.0, 14000.0, 13000.0], "log10_chance_per_collision": {"rev-vdW-DF2": [-1.0, -1.3, -1.5], "r²SCAN+rVV10": [-0.3, -0.7, -0.9], "optB88-vdW": [-0.4, -0.8, -1.0], "RPBE": [-7.7, -6.9, -6.3], "range": [7.4, 6.2, 5.4], "range_without_RPBE": [0.7, 0.6, 0.6]}}}, "in_rev-vdW-DF2": {"apart": {"C2H4*": "C to 1 Al (×2)", "CH2*": "C to 2 Al"}, "along_the_path": {"before": {"eV_against_the_top_on_the_structures_mesh": -1.6, "parting_C1–C4_Å": 1.55, "bonded": "C to 1 Al (×2)"}, "top": {"eV_against_the_top_on_the_structures_mesh": 0.0, "parting_C1–C4_Å": 2.31, "bonded": "C to 2 Al (×2)"}, "after": {"eV_against_the_top_on_the_structures_mesh": -0.86, "parting_C1–C4_Å": 3.31, "bonded": "C to 2 Al (×2)"}}, "at_the_top": {"bonds_to_the_slab_Å": {"C1–Al(s)": [2.03, 2.17], "C4–Al(s)": [2.03, 2.18]}, "own_bonds_Å": {"C1–H2": 1.1, "C1–H3": 1.09, "C4–H5": 1.09, "C4–H6": 1.1}, "bader_charge_e": -1.97, "bader_charges_e": {"C1": -1.04, "H2": 0.02, "H3": 0.03, "C4": -1.02, "H5": 0.03, "H6": 0.01}, "work_function_eV": {"clean": 4.22, "with_it": 4.02}, "largest_move_of_a_slab_atom_Å": 0.29, "wavenumbers_cm-1": "404i 118 216 225 435 457 500 506 702 722 842 902 1302 1328 2935 2938 3026 3052", "structure_Å": "C1 0.00 0.00 1.73; H2 -0.56 0.83 2.20; H3 0.31 -0.70 2.51; C4 2.27 0.43 1.73; H5 2.24 -0.33 2.51; H6 2.48 1.41 2.21; Al(s) 0.95 1.14 0.15; Al(s) -0.69 -0.97 0.09; Al(s) 3.27 -0.20 0.08"}}, "notes": ["No barrier was sought between the gas and its adsorbed state."], "run_times": ["a search for a fragment's poses with the learned potential PET-MAD (90 atoms): 172 s on 16 vCPUs (AMD EPYC).", "a search for a step's saddles with the learned potential PET-MAD (90 atoms): 840 s on 16 vCPUs (AMD EPYC).", "rev-vdW-DF2 search for a saddle and its ends in our DFT code, with the learned potential PET-MAD choosing the steps (90 atoms): 523 s on 16 vCPUs (AMD EPYC).", "rev-vdW-DF2 relaxation of a slab in our DFT code (84 atoms): 53 s on 16 vCPUs (Intel Xeon).", "rev-vdW-DF2 single point on a slab in our DFT code, with a search for lower electronic states, 3 runs (84 to 90 atoms): 25 to 516 s each on 16 vCPUs (AMD EPYC, Intel Xeon).", "r²SCAN+rVV10 single point on a slab in our DFT code, with a search for lower electronic states, 2 runs (84 to 90 atoms): 214 to 579 s each on 16 vCPUs (Intel Xeon).", "optB88-vdW single point on a slab in our DFT code, with a search for lower electronic states, 2 runs (84 to 90 atoms): 37 to 40 s each on 16 vCPUs (AMD EPYC).", "RPBE single point on a slab in our DFT code, with a search for lower electronic states, 2 runs (84 to 90 atoms): 58 to 59 s each on 16 vCPUs (Intel Xeon).", "searches for saddles and their ends with a learned potential, and not DFT (90 atoms): 17 s on one shared H100.", "rev-vdW-DF2 force constants of an adsorbate by finite differences in our DFT code (90 atoms): 413 s on 16 vCPUs (AMD EPYC)."]}